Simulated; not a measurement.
{"formula": "TiSiTe3", "space_group": "R-3", "property": "magnetocrystalline anisotropy and orbital moments", "method": {"name": "r²SCAN with spin–orbit coupling, by second variation with a local stand-in for r²SCAN's exchange–correlation kernel in the spins' response", "program": "dft", "known_error": "Our tests hardly cover such a crystal, and so don't give its error."}, "notes": ["These values belong to the calculated collinear order, which may well not be the real one, and another order would have others.", "Orbital moments are means over a site's atoms, within atomic spheres, in second variation, and positive where parallel to the atom's spin.", "The finest k-mesh has 288 points, with 302 empty bands and a smearing of 0.05 eV.", "The anisotropy is for 0 K, and includes the dipolar energy. We haven't tested the orbital moments against measurements.", "The remaining notes are on the crystal's structure and ground state.", "Without a U, the gap in r²SCAN+rVV10 of a compound with moments on an open d shell can be several times too narrow.", "r²SCAN+rVV10 can choose the wrong magnetic order, or give one to a crystal that really has none."], "caution": "Some of these results are doubtful; see the notes after them.", "values": {"anisotropy_constant_MJ_per_m3": 0.061, "anisotropy_energy_meV_per_magnetic_atom": 0.054, "easy_axis": "[−0.08 1 −0.92]", "hard_axis": "[1 0.57 0]", "direction_is_clear_of_the_known_error": null, "orbital_moments_μB": {"spins along [−0.08 1 −0.92]": {"Ti": -0.026}, "spins along [−0.11 1 0.13]": {"Ti": -0.013}}}, "structure": {"cell": {"a": 6.86, "c": 21.079}, "sites": [["Ti", "6c", 0, 0, 0.1662], ["Si", "6c", 0, 0, 0.4458], ["Te", "18f", 0.0011, 0.3542, 0.4147]], "relaxed_in": "r²SCAN+rVV10", "starting_structure": "a calculated one from the Alexandria database"}, "ground_state": {"method": "r²SCAN+rVV10", "program": "dft", "energy_above_hull_meV_per_atom": 31, "magnetic_order": "antiferromagnetic", "kind_of_order_is_decided_in_this_method": false}, "notes_on_the_results": {"notes": ["In the calculated order, spins are opposed in 1/3 of the Ti–Ti pairs at 3.96 Å. The real crystal's pattern can be another.", "These values may be far off, even in sign, since it is an insulator whose Ti has 0 of one spin's d orbitals, and none of the other's, over 80% full.", "Spin–orbit coupling is added to the collinear state by second variation. In r²SCAN the spin moments within atomic spheres are Ti ±0.82 μB. Without spin–orbit coupling, and on a rough k-mesh, the gap is about 0.4 eV.", "The easiest direction comes out as [−0.08 1 −0.92]. Spins along [−0.11 1 0.13] cost 0.054 meV per magnetic atom more, and along [1 0.57 0], the hardest, 0.105. The barrier between the first two is K = 0.061 MJ/m³, to within about 0.010 from the k-points and their smearing. In our tests on insulators semilocal functionals have missed by as much as this K, so which direction is easiest is in some doubt. The order has less symmetry than the crystal, and this is for the domain whose spins are reversed by the shortest step along [110] and kept by that along b.", "In meV per magnetic atom, the energy along [−0.11 1 0.13] less that along [−0.08 1 −0.92] is made of +0.056 from spin–orbit coupling in second variation and −0.001 from the dipolar fields of every atom's moment, an anion's too (without a sample's shape). Half the change in each element's spin–orbit energy is Ti +0.031, Si +0.000, Te +0.025. That splits what two elements cause together equally between them, and would add up to the first part if second order were exact.", "The DFT code's own check of how the spins respond is poor here, so second variation may be far off a self-consistent result.", "The remaining notes are on the crystal's structure and ground state.", "The magnetic order is undecided, since the states that were compared may fill their orbitals differently.", "In its magnetic order, a distortion strains the crystal by up to 0.7% and shifts atoms by up to 0.06 Å, which is averaged out in the structure that is given."]}, "run_times": {"this_property": ["r²SCAN single point with force-theorem magnetic anisotropy, 2 runs (20 atoms, 36 k-points, spin-polarised): 2.8 min and 11 min (288-point k-mesh for the non-self-consistent bands) on 16 vCPUs (AMD EPYC).", "pymatgen, Ewald sums of magnetic dipoles: 1 s on 4 vCPUs (Intel Xeon).", "Together these used 3.8 vCPU-hours."]}}